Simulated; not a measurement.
{"material": "amorphous Al₀.₆Dy₀.₄O₁.₅ on GaN", "family": "amorphous insulators on GaN and silicon carbide", "design": {"channel": "GaN", "host": "Al", "guest": "Dy", "share": 0.4, "nitrogen": 0}, "what": "one cell of amorphous Al₀.₆Dy₀.₄O₁.₅", "formula": "Al26Dy18O66", "method": "Quenched from the melt with the learned potential PET-MAD, which also gave the vibrations, and relaxed with its cell in r²SCAN (our DFT code). The gap with vibrations is from one snapshot, so its difference from the gap at rest is noisy. A gap is at Γ. It passes over one filled level for every 20 anions, and up to as many empty ones that are spread over fewer than ten atoms. The optical permittivity is from r²SCAN in VASP.", "check_against_measurements": {"summary": "Barriers for holes were compared with 18 photoemission values from three groups, mostly of simple oxides on GaN. A change of insulator within one group's values was 0.63 eV off, against 1.03 eV for predicting no change, but among the metal oxides alone it was hardly better than predicting no change. Barriers for electrons failed the same check (1.6 eV off, no better than no change), and oxynitrides, the interface's own dipole and the other properties are unchecked.", "properties": {"barrier for holes": {"bar": "missed, with an error in a change of 0.63 eV, where 0.5 was allowed and predicting no change gives 1.03", "least_change_taken_as_resolved": "0.65 eV"}}, "failed": {"barrier for electrons": "an error in a change of 1.63 eV, against a bar of 0.50 and 1.60 for predicting no change"}}, "known_limit": "Against 12 measured cases on GaN and SiC, ten of this method's conduction edges were within about 0.8 eV, as often high as low. MgO's was about 3 eV too low, and that of an oxide of Al and Ti 1.5 eV too high. So a change in the barrier for electrons between insulators was no better than predicting none. Where our DFT code holds a lanthanide's 4f shell in the core, it uses pslibrary's PAW files with an added f projector. That projector was set by agreement with VASP, so a repeat in VASP isn't wholly independent.", "caveats": ["The learned potential treated Dy as Y. DFT has Dy with its 4f shell in the core, so the edges leave out any 4f levels.", "By our own rule, a cell is partly crystallised if its cations' strongest Bragg peak is over half a perfect crystal's. Glassy ones have 0.15 to 0.4 of it, and some lie between.", "The hybrid's gaps of these glasses can miss those of real films by about 2 eV either way. Silica's is 9.9 eV against a measured 8.9 (Afanas'ev and Stesmans, 2000), and MgO's barriers on GaN are 2.3 eV for holes and 0.1 for electrons, against a measured 1.2 and 2.8 (Supardan and colleagues, 2019)."], "quench_ps": 13.8, "partly_crystallised": false, "density_g_cm3": 5.308, "optical_permittivity_zz": 3.061, "gap_ev": {"r2scan": 4.434, "hse06": 5.464, "dielectric_dependent_pbe0": 6.93, "dielectric_dependent_pbe0_with_vibrations": 6.678}, "cations": {"Al": {"anions_around": 4.192, "median_bond_angstrom": 1.777}, "Dy": {"anions_around": 6.611, "median_bond_angstrom": 2.343}}, "largest_force_left_ev_angstrom": 0.041, "structure_from_learned_potential": {"lattice_angstrom": [[11.383, 0.0, 0.0], [0.0, 11.383, 0.0], [0.0, 0.0, 11.383]], "sites_fractional": [["O", 0.5578, 1.0, 0.1833], ["O", 0.1507, 0.9764, 0.9042], ["O", 0.1497, 0.4816, 0.1013], ["Dy", 0.5066, 0.2951, 0.4525], ["O", 0.2193, 0.4633, 0.6257], ["Al", 0.0352, 0.0052, 0.8085], ["O", 0.9353, 0.7578, 0.9971], ["O", 0.0754, 0.6995, 0.232], ["O", 0.4705, 0.4617, 0.5526], ["Dy", 0.0789, 0.6403, 0.0268], ["O", 0.8142, 0.4867, 0.7935], ["Al", 0.0035, 0.211, 0.599], ["O", 0.464, 0.7674, 0.148], ["O", 0.0689, 0.9413, 0.6669], ["Al", 0.775, 0.4292, 0.1039], ["O", 0.5366, 0.8844, 0.9705], ["Al", 0.2988, 0.2131, 0.2697], ["Al", 0.9714, 0.9519, 0.536], ["Al", 0.7379, 0.3877, 0.7022], ["Al", 0.0452, 0.5988, 0.3441], ["Al", 0.2272, 0.916, 0.6587], ["O", 0.5841, 0.863, 0.6253], ["O", 0.7067, 0.0722, 0.0072], ["Al", 0.0636, 0.8599, 0.2751], ["O", 0.8052, 0.2487, 0.689], ["O", 0.9169, 0.9956, 0.9047], ["O", 0.4269, 0.4119, 0.9203], ["O", 0.9271, 0.2785, 0.9423], ["O", 0.0486, 0.4085, 0.8083], ["O", 0.1562, 0.2496, 0.9999], ["O", 0.0651, 0.942, 0.1406], ["Al", 0.2648, 0.1699, 0.6621], ["O", 0.7426, 0.7689, 0.7812], ["O", 0.2997, 0.9615, 0.5317], ["O", 0.6642, 0.3568, 0.0187], ["O", 0.1538, 0.1981, 0.5602], ["Al", 0.3874, 0.8252, 0.016], ["Dy", 0.769, 0.6663, 0.9802], ["Dy", 0.846, 0.4229, 0.3927], ["O", 0.3035, 0.0343, 0.7347], ["Dy", 0.5456, 0.707, 0.7738], ["O", 0.6783, 0.7524, 0.3698], ["O", 0.8693, 0.8317, 0.5242], ["O", 0.332, 0.0702, 0.3235], ["O", 0.4474, 0.6969, 0.4109], ["Dy", 0.1555, 0.3668, 0.4389], ["O", 0.8141, 0.0081, 0.6869], ["Al", 0.5796, 0.4353, 0.9102], ["Dy", 0.8771, 0.9176, 0.0812], ["O", 0.3827, 0.7668, 0.8741], ["O", 0.0208, 0.4506, 0.3128], ["O", 0.4033, 0.2195, 0.6109], ["O", 0.7441, 0.4667, 0.5702], ["Dy", 0.4874, 0.0324, 0.6069], ["Al", 0.1096, 0.522, 0.7214], ["O", 0.7149, 0.5628, 0.1426], ["Dy", 0.3022, 0.1253, 0.9465], ["Al", 0.9153, 0.4219, 0.8859], ["Al", 0.4897, 0.0363, 0.3146], ["O", 0.4064, 0.5355, 0.1926], ["O", 0.2276, 0.8546, 0.2958], ["O", 0.6296, 0.4651, 0.3755], ["Al", 0.1776, 0.9124, 0.0431], ["Dy", 0.0345, 0.3309, 0.144], ["O", 0.2435, 0.2573, 0.7898], ["Dy", 0.3236, 0.4135, 0.0774], ["O", 0.3357, 0.3189, 0.3771], ["O", 0.6161, 0.661, 0.5816], ["O", 0.0244, 0.16, 0.7589], ["Al", 0.7744, 0.1268, 0.5933], ["Al", 0.6067, 0.5243, 0.5177], ["O", 0.7196, 0.8072, 0.101], ["O", 0.2553, 0.7649, 0.6651], ["Al", 0.7063, 0.9056, 0.7161], ["O", 0.519, 0.9406, 0.4291], ["O", 0.916, 0.1029, 0.5243], ["O", 0.0769, 0.9463, 0.4177], ["Al", 0.5827, 0.8661, 0.1192], ["Al", 0.2353, 0.9689, 0.3956], ["Dy", 0.2911, 0.6863, 0.245], ["Al", 0.5662, 0.7922, 0.4744], ["Al", 0.0945, 0.2678, 0.8587], ["Al", 0.5804, 0.0233, 0.9254], ["O", 0.2325, 0.7618, 0.054], ["O", 0.8988, 0.6266, 0.4059], ["O", 0.3945, 0.5922, 0.7285], ["Dy", 0.3268, 0.6135, 0.5403], ["Al", 0.8313, 0.772, 0.3812], ["O", 0.8367, 0.3398, 0.2103], ["O", 0.1477, 0.2467, 0.2689], ["Dy", 0.5749, 0.1933, 0.1156], ["O", 0.3714, 0.235, 0.1329], ["O", 0.8985, 0.4995, 0.0188], ["O", 0.5976, 0.3784, 0.7646], ["O", 0.6148, 0.018, 0.779], ["Al", 0.2863, 0.6844, 0.7942], ["Dy", 0.572, 0.6136, 0.2527], ["O", 0.9038, 0.8561, 0.2772], ["O", 0.5422, 0.1833, 0.306], ["O", 0.1915, 0.5858, 0.403], ["Dy", 0.3925, 0.3924, 0.7268], ["O", 0.1671, 0.6055, 0.8453], ["O", 0.6341, 0.1503, 0.5406], ["Dy", 0.8136, 0.1421, 0.8612], ["Dy", 0.8375, 0.6538, 0.6323], ["O", 0.6071, 0.5871, 0.9057], ["O", 0.3228, 0.9649, 0.0507], ["O", 0.0066, 0.6058, 0.6527], ["O", 0.9703, 0.3382, 0.5178], ["O", 0.4892, 0.1414, 0.9491]]}, "structure_after_r2scan": {"lattice_angstrom": [[11.275, 0.099, 0.025], [0.099, 11.485, 0.077], [0.025, 0.077, 11.314]], "sites_fractional": [["O", 0.5557, 0.9991, 0.1822], ["O", 0.15, 0.9826, 0.906], ["O", 0.15, 0.4806, 0.1021], ["Dy", 0.5097, 0.2956, 0.4515], ["O", 0.2217, 0.4627, 0.629], ["Al", 0.0357, 0.0062, 0.8071], ["O", 0.935, 0.7566, 0.9971], ["O", 0.0771, 0.7024, 0.2346], ["O", 0.4676, 0.4606, 0.5526], ["Dy", 0.0827, 0.6424, 0.0294], ["O", 0.8149, 0.4844, 0.7898], ["Al", 0.0062, 0.2115, 0.5947], ["O", 0.464, 0.7692, 0.1468], ["O", 0.0704, 0.9426, 0.6676], ["Al", 0.7739, 0.4271, 0.1052], ["O", 0.537, 0.8865, 0.9669], ["Al", 0.2999, 0.2129, 0.2711], ["Al", 0.9607, 0.9528, 0.5436], ["Al", 0.7378, 0.3865, 0.7015], ["Al", 0.0458, 0.6, 0.3454], ["Al", 0.2298, 0.916, 0.6583], ["O", 0.5855, 0.8628, 0.6293], ["O", 0.7085, 0.0695, 0.0099], ["Al", 0.0594, 0.863, 0.277], ["O", 0.7992, 0.2448, 0.6859], ["O", 0.9111, 0.991, 0.8956], ["O", 0.4249, 0.4123, 0.924], ["O", 0.9218, 0.2769, 0.9389], ["O", 0.0512, 0.4081, 0.8122], ["O", 0.1492, 0.2451, 0.0029], ["O", 0.059, 0.9436, 0.1395], ["Al", 0.2679, 0.1697, 0.6638], ["O", 0.7466, 0.7638, 0.7795], ["O", 0.301, 0.9594, 0.5294], ["O", 0.6621, 0.3565, 0.0219], ["O", 0.1584, 0.2004, 0.5593], ["Al", 0.3865, 0.8265, 0.0147], ["Dy", 0.77, 0.6639, 0.9811], ["Dy", 0.8472, 0.4257, 0.3922], ["O", 0.3085, 0.0324, 0.7323], ["Dy", 0.5461, 0.707, 0.7729], ["O", 0.676, 0.7507, 0.3709], ["O", 0.8691, 0.8249, 0.5237], ["O", 0.3304, 0.0707, 0.3248], ["O", 0.4415, 0.7018, 0.4086], ["Dy", 0.159, 0.371, 0.4406], ["O", 0.8239, 0.996, 0.6634], ["Al", 0.5781, 0.4365, 0.9115], ["Dy", 0.8727, 0.9158, 0.0779], ["O", 0.3833, 0.7657, 0.8747], ["O", 0.0231, 0.4541, 0.3131], ["O", 0.406, 0.2203, 0.611], ["O", 0.7426, 0.4684, 0.5698], ["Dy", 0.4896, 0.0317, 0.6053], ["Al", 0.1113, 0.521, 0.7253], ["O", 0.7158, 0.5609, 0.1436], ["Dy", 0.3019, 0.1285, 0.953], ["Al", 0.9146, 0.4209, 0.8861], ["Al", 0.4892, 0.0359, 0.315], ["O", 0.4073, 0.5409, 0.1949], ["O", 0.2245, 0.862, 0.2926], ["O", 0.628, 0.4675, 0.375], ["Al", 0.1758, 0.9151, 0.0447], ["Dy", 0.0354, 0.3328, 0.1463], ["O", 0.2429, 0.2535, 0.7922], ["Dy", 0.3273, 0.4166, 0.0862], ["O", 0.3392, 0.3214, 0.3718], ["O", 0.6041, 0.6601, 0.5805], ["O", 0.022, 0.1604, 0.757], ["Al", 0.7759, 0.1266, 0.5867], ["Al", 0.6032, 0.5242, 0.5176], ["O", 0.7179, 0.8028, 0.1011], ["O", 0.2583, 0.7653, 0.6663], ["Al", 0.7145, 0.9015, 0.7129], ["O", 0.5213, 0.9404, 0.4303], ["O", 0.9192, 0.1101, 0.5165], ["O", 0.0703, 0.9448, 0.4211], ["Al", 0.5815, 0.8671, 0.1176], ["Al", 0.2297, 0.971, 0.3962], ["Dy", 0.2922, 0.6922, 0.2514], ["Al", 0.5627, 0.7916, 0.4758], ["Al", 0.0912, 0.2647, 0.8598], ["Al", 0.5845, 0.0231, 0.9223], ["O", 0.2316, 0.7649, 0.0543], ["O", 0.897, 0.6252, 0.4063], ["O", 0.3956, 0.5896, 0.7327], ["Dy", 0.328, 0.614, 0.5439], ["Al", 0.8294, 0.7707, 0.3812], ["O", 0.8382, 0.3398, 0.2136], ["O", 0.1483, 0.2492, 0.2732], ["Dy", 0.575, 0.1909, 0.1131], ["O", 0.3704, 0.2327, 0.1306], ["O", 0.8979, 0.4966, 0.0188], ["O", 0.5975, 0.3786, 0.7668], ["O", 0.6344, 0.0216, 0.7784], ["Al", 0.2871, 0.6836, 0.7966], ["Dy", 0.573, 0.6177, 0.2523], ["O", 0.8989, 0.8553, 0.2753], ["O", 0.5397, 0.1815, 0.3042], ["O", 0.1924, 0.5857, 0.4059], ["Dy", 0.3918, 0.3906, 0.7291], ["O", 0.1675, 0.6055, 0.8477], ["O", 0.6337, 0.1479, 0.5355], ["Dy", 0.812, 0.1428, 0.8598], ["Dy", 0.8379, 0.6497, 0.6303], ["O", 0.6082, 0.5856, 0.9056], ["O", 0.3221, 0.9649, 0.0523], ["O", 0.0096, 0.6066, 0.654], ["O", 0.9719, 0.3428, 0.5207], ["O", 0.4916, 0.1412, 0.9437]]}, "run_times": ["r²SCAN and HSE06 on the channel's crystal in our DFT code (4 atoms): 11 s on 16 vCPUs (Intel Xeon).", "melt, quench and vibrations of the glass with PET-MAD, 6 runs (110 atoms): 1,160 to 1,350 s each on 4 vCPUs (Intel Xeon).", "r²SCAN relaxation of the glass in our DFT code, 6 runs (110 atoms): 170 to 516 s each on 16 vCPUs (Intel Xeon).", "levels of the glass in our DFT code, once with HSE06 and twice with dielectric-dependent PBE0, 6 runs (110 atoms): 285 to 752 s each on 16 vCPUs (Intel Xeon).", "melt and quench of the insulator on the channel with PET-MAD, 10 runs (297 atoms): 552 to 1,743 s each on 16 vCPUs (AMD EPYC, Intel Xeon).", "r²SCAN relaxation of the stack in our DFT code, 10 runs (387 atoms): 544 to 1,242 s each on 16 vCPUs (Intel Xeon)."]}